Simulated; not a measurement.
{"formula": "Cs2TlAlF6", "space_group": "Fm-3m", "property": "refractive index and optical absorption", "method": {"name": "r²SCAN by independent particles, moved to HSE06's gap, without excitons, local fields, phonons or spin–orbit coupling", "program": "dft", "known_error": "In our tests on 54 crystals with direct gaps over 1.2 eV, it missed the refractive index measured below the gap by 3% on average, while Abbe numbers were about a quarter too high, and absorption near the edge was often only half the measured."}, "notes": ["The onsets share the error of HSE06's gap. In our tests on ten halides of Tl or Pb, HSE06 without spin–orbit coupling missed the measured gap by 0.3 eV on average, either way.", "In our tests on five halides of Tl or Pb, HSE06's gap with the coupling was 0.4 to 1.0 eV narrower than the measured one.", "Coordinates of k are in the reciprocal axes of the conventional cell.", "The remaining notes are on the crystal's structure and ground state.", "Without spin–orbit coupling, the gap in r²SCAN of a halide of Tl or Pb is typically about 10% too narrow.", "With spin–orbit coupling a gap in r²SCAN is usually too narrow, so it needn't be nearer the real one than the gap without."], "caution": "Some of these results are doubtful; see the notes after them.", "values": {"refractive_index_at_long_wavelengths": 1.6, "electronic_permittivity": 2.57, "refractive_index_at_589_nm": 1.62, "abbe_number": 51, "onset_of_direct_absorption_at_1_per_μm_eV": 7.02, "onset_above_band_gap_eV": 0.24, "onset_of_direct_absorption_at_10_per_μm_eV": 7.02, "direct_absorption_at_589_nm_per_μm": 0, "efficiency_of_an_ideal_solar_cell_0.5_μm_thick_by_direct_absorption_percent": 0.0}, "structure": {"cell": {"a": 9.043}, "sites": [["Cs", "8c", 0.25, 0.25, 0.25], ["Tl", "4a", 0, 0, 0], ["Al", "4b", 0.5, 0.5, 0.5], ["F", "24e", 0.2985, 0, 0]], "relaxed_in": "r²SCAN", "starting_structure": "a calculated one from the Materials Project"}, "ground_state": {"method": "r²SCAN", "program": "dft", "energy_above_hull_meV_per_atom": 0, "magnetic_order": "none"}, "notes_on_the_results": {"notes": ["Every transition is moved up by 0.70 eV, which makes the least direct gap 7.02 eV, as in HSE06. The band gap in HSE06 is 6.78 eV, and without phonons nothing is absorbed between the two.", "The transition across r²SCAN's least direct gap, at a point near k = (0.76, 0, 0), is allowed: its Kane energy 2|p|²/m is 2.58 eV, as a mean over polarisations.", "Up to 14 eV, the mean ε₂, smoothed by 0.1 eV, has 8 peaks, of which the lowest in energy and the most prominent are 4.4 at 7.2 eV, 6.6 at 7.6 eV, 1.7 at 8.5 eV and 2.8 at 13.1 eV.", "Spin–orbit coupling, which is left out, narrows the least direct gap by 0.49 eV, and may move the onsets by as much."]}, "run_times": {"this_property": ["HSE06 single point with band energies, 2 runs (10 atoms, 3×3×3 k-mesh): 7 s (bands at 6 k-points) and 10 s (bands at 1 k-point) on 16 vCPUs (AMD EPYC).", "r²SCAN single point with independent-particle optics (10 atoms, 5×5×5 k-mesh, 78 bands, k·p interpolation between the k-points): 12 s on 4 vCPUs (AMD EPYC).", "r²SCAN single point with independent-particle optics (10 atoms, 5×5×5 k-mesh, 1 k-point for the optics, 25 empty bands): 5 s on 4 vCPUs (AMD EPYC).", "Together these used 5.7 vCPU-minutes."]}}